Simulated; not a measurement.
{"formula": "CaAu2F12", "space_group": "P-4m2", "property": "lattice thermal conductivity", "of": {"temperature_K": 300}, "method": {"name": "harmonic phonons by finite displacements in r²SCAN+rVV10", "program": "Our DFT code for the forces and phonopy 4.13 for the interpolation, with our own scripts for the force constants and sums", "known_error": "In our tests of r²SCAN, 11 of 136 crystals with a measured structure had an imaginary mode, and in 7 crystals whose lowest mode was at 20i to 73i cm⁻¹, VASP's lay within 9 cm⁻¹ of it."}, "notes": ["The values leave out spin–orbit coupling.", "The remaining notes are on the crystal's structure and ground state.", "A real form can lie above another if it is made at high pressure or temperature. DFT can also misrank two forms, as r²SCAN puts rutile above anatase, and hcp Co above bcc.", "In our tests on compounds of Rh, Ir, Pd, Pt or Au with oxygen or a halogen, the gap in r²SCAN+rVV10 was typically 30 to 50% narrower than HSE06's, which may itself be too wide."], "caution": "Some of these results are doubtful; see the notes after them.", "values": {"conductivity_W_per_m_K": null}, "structure": {"cell": {"a": 6.015, "c": 6.465}, "sites": [["Ca", "1a", 0, 0, 0], ["Au", "2g", 0, 0.5, 0.2391], ["F", "2g", 0, 0.5, 0.5316], ["F", "2g", 0, 0.5, 0.9435], ["F", "8l", 0.2066, 0.2579, 0.2282]], "relaxed_in": "r²SCAN+rVV10", "starting_structure": "a calculated one from the Materials Project"}, "ground_state": {"method": "r²SCAN+rVV10", "program": "our DFT code", "energy_above_hull_meV_per_atom": 34, "magnetic_order": "none"}, "notes_on_the_results": {"notes": ["No conductivity was calculated, since the Boltzmann equation needs every phonon to be real.", "There are imaginary modes at 6 of the 6 wavevectors that were calculated. The lowest calculated mode is 47i cm⁻¹ at Γ. It has 79% of its kinetic energy on F and 14% on Ca. F moves furthest. So the crystal would distort at 0 K, unless zero-point motion prevents it. Heat can make such a structure stable, which harmonic phonons can't show.", "The remaining notes are on the crystal's structure and ground state.", "The crystal lies 34 meV per atom above another structure of this formula, one built by analogy in space group C2."]}, "run_times": {"this_property": ["Our DFT code, r²SCAN+rVV10 single point (15 atoms, 128 k-points): 24 s on 4 vCPUs (AMD EPYC).", "Our DFT code, r²SCAN+rVV10 single point, 61 runs: from 11 s (15 atoms, 128 k-points) to 57 s (30 atoms, 64 k-points) on 16 vCPUs, summing to 28 min.", "Our DFT code, r²SCAN DFPT permittivity and Born charges with their ground state (15 atoms, 5×5×5 k-mesh, further k-points of its own for the field's response): 20 s on 16 vCPUs (AMD EPYC).", "phonopy, phonon spectrum and thermal properties from given force constants (15 atoms): 2 s on 4 vCPUs (AMD EPYC).", "phonopy, phonon density of states from given force constants (15 atoms): 2 s on 4 vCPUs (AMD EPYC).", "Together these used 7.5 vCPU-hours."]}}